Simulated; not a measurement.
{"formula": "V4Sn2CN", "space_group": "P-3m1", "property": "magnetic moments under pressure", "method": {"name": "r²SCAN, from cells of slightly less and more volume with the shape and atoms relaxed, at 0 K", "program": "dft", "known_error": "In our tests of r²SCAN on three strongly magnetic metals, the net moment's fall with pressure was within 12% of the measured one in two of them, but three times too small in YFe₂, and in 29 crystals whose d ln m/d ln V was 1 or more, another meta-GGA found no magnetic order in half, and typically differed by a factor of two in the rest."}, "notes": ["The values leave out spin–orbit coupling.", "The remaining notes are on the crystal's structure and ground state.", "r²SCAN can give a metal moments that are too large, or that the real one lacks, and can choose the wrong order."], "values": {"log_moment_slope_with_log_volume": 2.63, "hydrostatic_bulk_modulus_GPa": 145}, "structure": {"cell": {"a": 3.12, "c": 12.949}, "sites": [["V", "2d", "1/3", "2/3", 0.0766], ["V", "2d", "1/3", "2/3", 0.4261], ["Sn", "2d", "1/3", "2/3", 0.7503], ["C", "1a", 0, 0, 0], ["N", "1b", 0, 0, 0.5]], "relaxed_in": "r²SCAN", "starting_structure": "a calculated one from the Open Quantum Materials Database"}, "ground_state": {"method": "r²SCAN", "program": "dft", "energy_above_hull_meV_per_atom": 85, "magnetic_order": "antiferromagnetic"}, "notes_on_the_results": {"notes": ["With 2% less and more volume (steps of 0.02 in ln V), and the shape and atoms relaxed, in the same magnetic order, the pressure changes by +3.03 and −2.76 GPa, which is a bulk modulus of 145 GPa. Each 1% of volume changes a by 0.31% and c by 0.38%.", "The integral of the spin density's size, which is 0.64 μB per atom, changes by −5.40% when squeezed and by +5.12% when stretched, so d ln m/d ln V is 2.63."]}, "run_times": {"this_property": ["r²SCAN relaxation in a fixed cell, 5 runs (8 atoms, 972 k-points, spin-polarised): from 30 s to 62 s (both of those: 3 steps) on 16 vCPUs (Intel Xeon), summing to 3.9 min."]}}